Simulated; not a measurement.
{"formula": "LaHg2", "space_group": "P6/mmm", "property": "orbital make-up of the electronic states", "method": {"name": "r²SCAN, with Löwdin's projections of the states", "program": "our DFT code", "known_error": "In our tests on 61 crystals, our DFT code and VASP agreed within 0.05 eV on a centre and 1 point on a share nine times in ten, but another choice of orbitals often changes a share by 10 to 60% of itself, and typically moves a centre by 0.1 eV, or by 0.3 for an early metal's d and 0.7 for a metal's p."}, "notes": ["Our DFT code projects the states on free atoms' orbitals, made orthogonal by Löwdin's method, and our own script averages over energy, so counts and shares are approximate.", "A shell's centre is the mean energy of the middle 80% of its filled states, over all its element's atoms, and its marks are the means around their 10% and 90% points. Its count includes its share of the bonds, so a formally empty shell has one too.", "Energies are from the Fermi level, and states are counted down to −12 eV, or −17 for La 5d and Hg 5d. A shell may have gaps between its marks, so its centre is a mean and needn't be a level. Weight in a distant band can pull a mark far out, and the centre too.", "Densities of states are of both spins, and are converged to about 5%, except beside narrow peaks and in dips. Those at the Fermi level are averaged over about 0.1 eV, so beside a steep edge they take in its tail.", "The rest of the states lies in shells that aren't named, such as most elements' outer s, or in no orbital, as between the atoms. Most metals' empty p shells aren't projected on, so their neighbours' counts and shares take in part of that weight.", "The d shell of La is wide enough to take in part of the neighbours' states, so its weight in the filled states and at the Fermi level can be too high.", "The f shell of La is empty in the free atom, so its count is mixed in from other states, and its weight in the filled states and at the Fermi level depends much on the projection.", "These states are calculated without spin–orbit coupling, which would split Hg 5d.", "The remaining notes are on the crystal's structure and ground state.", "A measured crystal that otherwise matches it is reported with a distortion to a lower symmetry, which the calculated one lacks."], "caution": "The crystal's structure or ground state is in some doubt; see the notes after the results.", "values": {"filled_shells": {"La 5d": {"electrons_per_atom": 2.6, "centre_eV": -2.12, "lower_mark_eV": -6.8, "upper_mark_eV": -0.3}, "La 4f": {"electrons_per_atom": 0.2, "centre_eV": -1.35, "lower_mark_eV": -6.2, "upper_mark_eV": -0.1}, "Hg 5d": {"electrons_per_atom": 9.9, "centre_eV": -7.72, "lower_mark_eV": -8.5, "upper_mark_eV": -6.9}}, "states_at_the_fermi_level_per_eV_per_atom": 0.7, "mean_states_per_eV_per_atom_in_ranges_from_the_fermi_level": {"−1.5 to 0 eV": 0.63, "−0.3 to 0 eV": 0.64, "0 to 0.3 eV": 0.76, "0 to 1.5 eV": 0.83}, "shares_at_the_fermi_level_percent": {"La 5d": 55, "La 4f": 7, "Hg 5d": 2, "the rest": 36}, "states_at_the_fermi_level_per_eV_per_atom_of_its_element": {"La 5d": 1.14, "La 4f": 0.16, "Hg 5d": 0.02}}, "structure": {"cell": {"a": 5.016, "c": 3.654}, "sites": [["La", "1a", 0, 0, 0], ["Hg", "2d", "1/3", "2/3", 0.5]], "relaxed_in": "r²SCAN", "starting_structure": "a calculated one from the Materials Project"}, "ground_state": {"method": "r²SCAN", "program": "our DFT code", "energy_above_hull_meV_per_atom": 0, "magnetic_order": "ferromagnetic", "kind_of_order_is_decided_in_this_method": false}, "notes_on_the_results": {"notes": ["Within 1.5 eV of the Fermi level the density of states, per eV and atom and averaged over about 0.1 eV, is highest (2.92) at the upper end of that range. Within 1.5 eV of the Fermi level it is lowest (0.30) at the lower end of that range.", "The remaining notes are on the crystal's structure and ground state.", "The magnetic order is undecided, since a rougher run with opposed spins, which are slight within the atomic spheres, ended near or below parallel spins and wasn't followed up. DFT often gives a metal weak moments that the real one lacks, so this one's may not be real."]}, "run_times": {"this_property": ["Our DFT code, r²SCAN single point with density of states (3 atoms, 640 k-points, 4,050-point k-mesh for the density of states, spin-polarised): 34 s on 4 vCPUs (AMD EPYC)."]}}